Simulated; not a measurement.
{"formula": "TaPtGa", "space_group": "F-43m", "property": "point defect", "of": {"defect": "Al on Ga's site"}, "method": {"name": "HSE06 supercell at one k-point, with the atoms held where r²SCAN left them after a search in PBEsol, and corrected for its size", "program": "VASP 6.6.1, with our DFT code for the band gap and the permittivities, and pydefect 0.10.1 for the correction"}, "notes": ["An electron that might trap itself beside it wasn't sought. Only the nearest neighbours are listed, so longer bonds may be left out.", "The remaining notes are on the crystal's structure and ground state.", "In an intermetallic compound, boride, carbide or silicide of a transition metal, the gap in r²SCAN can be too wide as well as too narrow.", "With spin–orbit coupling a gap in r²SCAN is usually too narrow, so it needn't be nearer the real one than the gap without."], "structure": {"cell": {"a": 6.018}, "sites": [["Ta", "4a", 0, 0, 0], ["Pt", "4c", 0.25, 0.25, 0.25], ["Ga", "4b", 0.5, 0.5, 0.5]], "relaxed_in": "r²SCAN", "starting_structure": "a calculated one from the Open Quantum Materials Database"}, "values": {"host_band_gap_eV": 1.63, "stable_charges": [0], "transition_levels": []}, "ground_state": {"method": "r²SCAN", "program": "our DFT code", "energy_above_hull_meV_per_atom": 0, "magnetic_order": "none"}, "notes_on_the_results": {"notes": ["Charges from +2 to −2 were calculated, in a supercell of 48 atoms whose images lie 10.4 Å apart. There, at one mean-value k-point, away from Γ, VASP relaxed 14 defect structures with PBEsol, and then, with r²SCAN, the best at each charge that the defect held. A relaxation stops, often at its first step in the second functional, once it is predicted to gain under 4 meV more in the first or 8 meV in the second, and that gain is counted. One that runs out of steps may have up to 50 meV left. The size correction (after Kumagai and Oba) uses a static permittivity of 24.", "VASP then ran HSE06 on one of the defect's structures and on the perfect cell, with the atoms held. Those are the states that were stable in r²SCAN or might become so, and the hybrid hasn't tested any other charge. The valence-band top is the perfect cell's highest level, moved by r²SCAN's step from its k-point to the true top, and the gap of 1.6 eV is HSE06's by our DFT code. These values leave out spin–orbit coupling, which narrows the ground state's gap by 0.16 eV.", "The defect is neutral at every Fermi level, with no level found in the gap. No positive state was found to be stable in the gap. No negative state was found to be stable in the gap.", "Counting from the valence-band top, the study from r²SCAN's energies, in the same gap, has no level in the gap.", "At a charge of 0, it has 4 Pt at 2.59 Å and 6 Ta at 3.02 Å, where Ga had 4 Pt at 2.61 Å and 6 Ta at 3.01 Å."], "on_the_method": {"known_error": "This sort of defect wasn't checked systematically, but donors' levels deeper than 0.1 eV were 0.3 eV from measured ones on average, and anion vacancies' 0.5 eV."}}, "run_times": {"this_property": ["Our DFT code, r²SCAN single point (3 atoms, 6×6×6 k-mesh): 5 s on 4 vCPUs (Intel Xeon).", "Our DFT code, HSE06 single point with band energies (3 atoms, 7×7×7 k-mesh, bands at 3 k-points): 15 s on 16 vCPUs (AMD EPYC).", "Our DFT code, r²SCAN single point with band energies (3 atoms, 7×7×7 k-mesh, bands at 4 k-points): 6 s on 4 vCPUs (Intel Xeon).", "Our DFT code, r²SCAN DFPT Γ-point phonons, permittivity and Born charges with their ground state (3 atoms, 432 k-points, 1,024-point k-mesh for the density and further k-points of its own for the field's response): 24 s on 4 vCPUs (AMD EPYC).", "pydefect, finite-size charge corrections, 11 runs: 2 to 3 s each on 4 vCPUs, summing to 26 s.", "Its runs, timed or not, include those on the perfect crystal, and the semilocal search for the defect's structures."]}}